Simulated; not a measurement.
{"formula": "ZnF2", "space_group": "Cmce", "property": "spin–orbit splittings at the band edges", "method": {"name": "r²SCAN with spin–orbit coupling", "program": "dft", "known_error": "In our tests on 11 semiconductors with no atom heavier than tellurium, r²SCAN's split-off energies were typically 5% under the measured ones (in Carrier and Wei, arXiv:cond-mat/0403409), while its gaps are usually too narrow, and its spin splittings have had only one test against measurement (Sakano et al., arXiv:1205.3005)."}, "notes": ["The bands, and so the gap, were made self-consistent with spin–orbit coupling, with no atom moved.", "The crystal has an inversion, which with time reversal keeps every level twofold, so no band's spins are split.", "The remaining notes are on the crystal's structure and ground state.", "The gap of a halide in r²SCAN+rVV10 is typically 25 to 35% too narrow, by our tests."], "caution": "The crystal's structure or ground state is in some doubt; see the notes after the results.", "values": {"r²SCAN_gap_without_the_coupling_eV": 4.7, "r²SCAN_gap_with_the_coupling_eV": 4.69, "valence_top_at": "Γ", "conduction_bottom_at": "Γ", "valence_spin_splitting_meV": 0, "valence_spin_splitting_coefficient_α_eV_Å": 0, "conduction_spin_splitting_meV": 0, "conduction_spin_splitting_coefficient_α_eV_Å": 0}, "measured": ["Measured on ZnF2 (P42/mnm): band gap 7.0 eV."], "structure": {"cell": {"a": 3.147, "b": 5.354, "c": 8.473}, "sites": [["Zn", "4a", 0, 0, 0], ["F", "8f", 0, 0.1657, 0.3869]], "relaxed_in": "r²SCAN+rVV10", "starting_structure": "a calculated one from the Open Quantum Materials Database"}, "ground_state": {"method": "r²SCAN+rVV10", "program": "dft", "energy_above_hull_meV_per_atom": 101, "magnetic_order": "none"}, "notes_on_the_results": {"notes": ["Without the coupling, neither edge is a threefold level that lies clear of the other bands, so no split-off energy is given.", "The remaining notes are on the crystal's structure and ground state.", "The crystal lies 101 meV per atom above another structure of this formula, a measured one (COD 2103615) in space group P4_2/mnm."]}, "run_times": {"this_property": ["r²SCAN single point, 2 runs (6 atoms): 5 s (120 k-points) and 12 s (576 k-points) on 4 vCPUs (Intel Xeon).", "r²SCAN single point with band energies, 2 runs (6 atoms, 120 k-points): 7 s (bands at 5 k-points) and 18 s (bands at 181 k-points) on 4 vCPUs (Intel Xeon).", "r²SCAN+SOC single point with band energies (6 atoms, 120 k-points, with a search for the band edges over many further k-points): 9 s on 16 vCPUs (Intel Xeon).", "Together these used 5.2 vCPU-minutes."]}}